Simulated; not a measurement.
{"formula": "Co4Ir", "space_group": "Imma", "property": "Bader charges", "method": {"name": "r²SCAN, with Bader's analysis of the density", "program": "our DFT code", "known_error": "In our tests on over 100 crystals, our DFT code's and VASP's mean charges of an element differed by 0.01 e in the median, and by about 0.3 e at most, in perchlorates, where our DFT code's match a calculation with all the electrons."}, "notes": ["Sites are numbered by element in the order of the structure's list, and are given only where an element's atoms differ by 0.05 e or more.", "A Bader charge is not an oxidation state: in a salt it's usually smaller, and in an alloy it also counts how the atoms share the space.", "Our own script averages the atoms' charges, and gives any maximum of the density on a bond between two like atoms of a non-metal or metalloid to those atoms.", "Electrons between the atoms, as in an electride, count as an atom's unless the density has a maximum there.", "The values leave out spin–orbit coupling.", "The remaining notes are on the crystal's structure and ground state.", "Another structure of this formula, one from Alexandria in space group I4/m, lies 20 meV per atom below the crystal.", "r²SCAN puts the magnetic metals Cr, Fe and Co too low in energy beside many of their compounds, so one that has been made can seem unstable, most of all where that element is among its competing phases.", "The magnetic orders were compared without spin–orbit coupling, which is strong on Ir, and can change which is lowest.", "r²SCAN can give a metal moments that are too large, or that the real one lacks, and can choose the wrong order."], "structure": {"cell": {"a": 3.903, "b": 5.026, "c": 11.896}, "sites": [["Co", "4a", 0, 0, 0], ["Co", "4e", 0, 0.25, 0.3885], ["Co", "8h", 0, 0.0083, 0.2006], ["Ir", "4e", 0, 0.25, 0.6032]], "relaxed_in": "r²SCAN", "starting_structure": "a calculated one from the Alexandria database"}, "values": {"mean_charges_e": {"Co": 0.21, "Ir": -0.83}, "charges_of_unlike_sites_e": {"Co1": 0.26, "Co2": 0.21, "Co3": 0.18}, "mean_basin_volumes_Å3": {"Co": 10.3, "Ir": 17.1}}, "ground_state": {"method": "r²SCAN", "program": "our DFT code", "energy_above_hull_meV_per_atom": 43, "magnetic_order": "ferromagnetic"}, "run_times": {"this_property": ["Our DFT code, r²SCAN single point with Bader charges (10 atoms, 960 k-points, spin-polarised): 66 s on 16 vCPUs (AMD EPYC)."]}}